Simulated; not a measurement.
{"reaction": "[Mg(SH)2]2 → 2 Mg(SH)2", "what": "Splitting the dimer of bis(sulfanyl)magnesium, in the gas", "ligands": {"SH": "sulfanyl"}, "about": "Each species is calculated as one uncharged molecule in vacuum, in its lowest form found, whatever its form in a real solid, liquid or vapour. Molecules are chosen to fill series, and some have never been made.", "series": ["Splitting the dimer of MgZ2, in the gas"], "method": {"program": "The DFT code, in Gaussian basis sets, with all electrons and scalar relativity (X2C).", "structures": "Shapes, conformers and spins were searched with the learned potential OrbMol-v2. The lowest few of each spin were then relaxed in PBE0-D3(BJ), which also gave the harmonic vibrations. That used x2c-TZVPPall on C and H, and the energies' basis on other atoms.", "energies": "Single points on those structures, each with a search for lower electronic states, in x2c-TZVPPall (quadruple zeta from K on) with added diffuse functions, and with no counterpoise correction. Open shells are unrestricted, and so is a singlet where that lowers it. Each species has the spin that is lowest in ωB97M-V, which is the main method. ωB97M(2) is a double hybrid.", "CCSD(T)": "On restricted Hartree–Fock orbitals, in x2c-TZVPPall, plus MP2's change on going to x2c-QZVPPall with added diffuse functions. Hf to Hg instead have cc-pwCVTZ-PP and cc-pwCVQZ-PP, with core potentials. The valence is correlated, with any shells just under it, and the rest is frozen. It isn't extrapolated to a complete basis.", "thermal_terms": "An ideal gas at 1 bar, of rigid rotors with PBE0-D3(BJ)'s unscaled harmonic vibrations. The entropy of modes under about 100 cm⁻¹ is damped by Grimme's formula. Only one conformer counts, so entropies and free energies of floppy molecules are rough. All the methods share these terms, and the spin–orbit shift.", "charges_and_bond_orders": "Intrinsic charges and spin populations come from the DFT code's own form of intrinsic atomic orbitals, and bond orders are Wiberg–Mayer indices in similar orbitals.", "spin_orbit_coupling": "Only degenerate radicals' first-order lowering is counted, from their PBE0 orbitals, or for a free atom from the DFT code's built-in PBE atom."}, "check_against_measurements": "This reaction counts as unchecked, as the check had too few cases like it. On 20 measured enthalpies of splitting dimers (halides of Li, Na, K, Al, Ga, In, Sn and Fe, and Al2Me6), ωB97M-V is off by a mean of 5 kJ/mol (3.1%), and passes the marks that were set beforehand.", "check_of_the_search": "Of 139 random reactions that were searched again, with 2.5 times the effort and other random starts, 0 of 263 species and 2 of 32 saddles came out over 4 kJ/mol lower. The largest fall in a barrier was 41 kJ/mol (13%). The reaction enthalpies moved by a mean of 0.1 kJ/mol (0.04%). That leaves out 1 whose repeat hadn't ended.", "products_less_reactants": {"enthalpy_at_298_K_kJ_per_mol": {"ωB97M-V": 176.4, "PBE0-D3(BJ)": 186.8, "r²SCAN-D4": 184.6, "ωB97M(2)": 177.7, "CCSD(T)": 180.2}, "agreement": "The 5 values agree on its sign. They span 10 kJ/mol, or 6% of ωB97M-V's.", "its_parts_kJ_per_mol": {"ωB97M-V electronic energy": 182.8, "spin–orbit shift": 0.0, "PBE0-D3(BJ) zero-point energy": -7.9, "heating to 298 K": 1.5}, "PBE0-D3(BJ)_entropy_at_298_K_J_per_mol_K": 179, "ωB97M-V_Gibbs_energy_at_1_bar_kJ_per_mol": {"298 K": 123, "500 K": 86, "700 K": 51}, "D3(BJ)_dispersion's_part_of_PBE0's_value_kJ_per_mol": 15.9}, "ceilings_on_the_rate": {"method": "A rough ceiling, as no path was searched: the equilibrium constant, times the rate at which the two products would rejoin if every collision of hard spheres 5 Å across did so, and at most kT/h. A barrier to rejoining, a change of spin or the need to line up makes the real rate lower, perhaps by powers of ten. It's the forward rate alone, in the high-pressure limit, so a small molecule at a reactor's pressure can be far slower, and a surface far faster. The rates aren't checked against measurements, and an error of 10 kJ/mol changes one 8-fold at 300 °C. The methods share their entropies, whose error can be tenfold too, and isn't in the spread.", "200 °C": {"log10_of_the_rate_per_s": {"ωB97M-V": -0.6, "PBE0-D3(BJ)": -1.8, "r²SCAN-D4": -1.5, "ωB97M(2)": -0.8, "CCSD(T)": -1.0}, "spread_across_methods_in_powers_of_ten": 1.2, "in_ωB97M-V": {"set_by": "the products' parting", "ΔH_kJ_per_mol": 174, "log10_of_the_prefactor_of_exp(−ΔH/RT)_per_s": 18.6}}, "300 °C": {"log10_of_the_rate_per_s": {"ωB97M-V": 2.7, "PBE0-D3(BJ)": 1.8, "r²SCAN-D4": 2.0, "ωB97M(2)": 2.6, "CCSD(T)": 2.4}, "spread_across_methods_in_powers_of_ten": 0.9, "in_ωB97M-V": {"set_by": "the products' parting", "ΔH_kJ_per_mol": 172, "log10_of_the_prefactor_of_exp(−ΔH/RT)_per_s": 18.4}}, "400 °C": {"log10_of_the_rate_per_s": {"ωB97M-V": 5.1, "PBE0-D3(BJ)": 4.3, "r²SCAN-D4": 4.4, "ωB97M(2)": 5.0, "CCSD(T)": 4.8}, "spread_across_methods_in_powers_of_ten": 0.8, "in_ωB97M-V": {"set_by": "the products' parting", "ΔH_kJ_per_mol": 171, "log10_of_the_prefactor_of_exp(−ΔH/RT)_per_s": 18.3}}}, "species": [{"species": "[Mg(SH)2]2", "name": "bis(sulfanyl)magnesium dimer", "formula": "H4Mg2S4", "spin": "singlet", "starts_relaxed": {"by the learned potential": 72, "by DFT, until clearly higher": 5}, "in_PBE0-D3(BJ)": {"bonds_to_the_centre": [{"ligand": "SH", "count": 2, "binds": "bridging", "distances_Å": {"Mg–S": [2.464, 2.464]}, "sum_of_those_bonds'_orders": 0.52, "ligand's_intrinsic_charge_e": -0.71}, {"ligand": "SH", "count": 2, "distances_Å": {"Mg–S": 2.29}, "bond_order": 0.47, "relaxed_force_constant_N_per_m": 161, "ligand's_intrinsic_charge_e": -0.74}], "angles_degrees": {"S–Mg–S": [94, 132, 134]}, "distance_between_the_centres_Å": 3.224, "bond_order_between_the_centres": 0.0, "centre's_charge_e": {"intrinsic": 1.45, "Bader": 1.63}, "dipole_moment_D": 1.26, "highest_filled_level_eV": -7.0, "orbital_gap_eV": 5.39, "zero_point_energy_kJ_per_mol": 98.8, "entropy_at_298_K_J_per_mol_K": 462, "strongest_harmonic_infrared_bands_[cm⁻¹,km/mol]": [[162, 18], [328, 107], [451, 90], [512, 112], [541, 69]], "atoms_Å": "Mg 0.000 0.000 0.000; S -1.041 -2.200 -0.383; H -0.217 -2.945 0.372; S 0.572 1.173 1.881; H -0.021 0.279 2.691; Mg 0.335 -2.099 -2.424; S 1.309 -3.745 -3.685; H 1.923 -2.853 -4.482; S 0.535 0.356 -2.378; H 1.871 0.448 -2.269"}}, {"species": "Mg(SH)2", "name": "bis(sulfanyl)magnesium", "formula": "H2MgS2", "spin": "singlet", "starts_relaxed": {"by the learned potential": 32, "by DFT, until clearly higher": 4}, "in_PBE0-D3(BJ)": {"bonds_to_the_centre": [{"ligand": "SH", "count": 2, "distances_Å": {"Mg–S": 2.284}, "bond_order": 0.49, "relaxed_force_constant_N_per_m": 166, "ligand's_intrinsic_charge_e": -0.73}], "angles_degrees": {"S–Mg–S": [179]}, "centre's_charge_e": {"intrinsic": 1.47, "Bader": 1.6}, "dipole_moment_D": 0.77, "highest_filled_level_eV": -7.31, "orbital_gap_eV": 5.76, "zero_point_energy_kJ_per_mol": 45.4, "entropy_at_298_K_J_per_mol_K": 321, "strongest_harmonic_infrared_bands_[cm⁻¹,km/mol]": [[522, 12], [534, 1], [569, 112], [2695, 4]], "atoms_Å": "Mg 0.000 0.000 0.000; S -0.943 -2.072 -0.178; H 0.230 -2.683 0.066; S 0.933 2.079 0.151; H 0.672 2.159 1.468"}}], "notes_on_the_results": {"remarks": ["The dimer is bridged by 2 SH."]}, "run_times": ["search over shapes, conformers and spins, with the learned potential OrbMol-v2, 2 runs (5 to 10 atoms): 24 to 126 s each on 4 vCPUs (AMD EPYC).", "PBE0-D3(BJ) relaxations and vibrations, in the DFT code, 2 runs (5 to 10 atoms): 81 to 266 s each on 4 vCPUs (AMD EPYC).", "single points in four functionals, with PBE0's charges and bond orders, in the DFT code, 2 runs (5 to 10 atoms): 33 to 59 s each on 4 vCPUs (AMD EPYC).", "CCSD(T) in a triple-zeta basis, and MP2 in a quadruple-zeta one, in the DFT code (10 atoms): 78 s on 16 vCPUs (AMD EPYC).", "CCSD(T) in a triple-zeta basis, and MP2 in a quadruple-zeta one, in the DFT code (5 atoms): 13 s on 8 vCPUs (AMD EPYC)."]}